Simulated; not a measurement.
{"formula": "Ce3O3S2", "space_group": "Pnma", "property": "magnetic moments under pressure", "method": {"name": "r²SCAN, from cells of slightly less and more volume with the shape and atoms relaxed, at 0 K", "program": "dft", "known_error": "In our tests of r²SCAN on three strongly magnetic metals, the net moment's fall with pressure was within 12% of the measured one in two of them, but three times too small in YFe₂, and in 29 crystals whose d ln m/d ln V was 1 or more, another meta-GGA found no magnetic order in half, and typically differed by a factor of two in the rest."}, "notes": ["The remaining notes are on the crystal's structure and ground state.", "r²SCAN leaves the 4f electron of trivalent Ce at the Fermi level, which can make an insulator a metal. A partly filled 4f shell has several states in r²SCAN, and a calculation can end in one that is up to 0.1 eV per atom above the lowest.", "Without a U, r²SCAN can turn an insulating oxide or halide with moments into a metal.", "r²SCAN can give a metal moments that are too large, or that the real one lacks, and can choose the wrong order."], "caution": "Some of these results are doubtful; see the notes after them.", "values": {"log_moment_slope_with_log_volume": null, "hydrostatic_bulk_modulus_GPa": null}, "structure": {"cell": {"a": 6.868, "b": 3.985, "c": 21.579}, "sites": [["Ce", "4c", 0.2097, 0.25, 0.1876], ["Ce", "4c", 0.2119, 0.25, 0.867], ["Ce", "4c", 0.2789, 0.25, 0.5263], ["O", "4c", 0.1269, 0.25, 0.9747], ["O", "4c", 0.3583, 0.25, 0.6272], ["O", "4c", 0.385, 0.25, 0.3387], ["S", "4c", 0.495, 0.25, 0.078], ["S", "4c", 0.4927, 0.25, 0.7701]], "relaxed_in": "r²SCAN", "starting_structure": "a calculated one from the Materials Project"}, "ground_state": {"method": "r²SCAN", "program": "dft", "energy_above_hull_meV_per_atom": 0, "magnetic_order": "ferromagnetic"}, "notes_on_the_results": {"notes": ["Under pressure the cell's shape doesn't follow smoothly, so the numbers that follow may be far off, and don't count as results. With 2% less and more volume (steps of 0.02 in ln V), and the shape and atoms relaxed, in the same magnetic order, the pressure changes by +2.18 and −2.18 GPa, which is a bulk modulus of 109 GPa. Each 1% of volume changes a by 0.33%, b by −0.02% and c by 0.70%. The integral of the spin density's size, which is 0.29 μB per atom, changes by −1.37% when squeezed and by −0.58% when stretched. Those make no single slope, as where the spin state changes. The squeezed side alone gives a d ln m/d ln V of 0.69 and the stretched side −0.29, and neither counts as a result.", "Its elastic constants didn't settle whether the structure is mechanically stable, and these results are for it with its symmetry kept."]}, "run_times": {"this_property": ["r²SCAN relaxation in a fixed cell, with its SCF unconverged, 6 runs (32 atoms, 168 k-points, spin-polarised): 9.9 to 13 min each on 16 vCPUs (AMD EPYC), summing to 68 min.", "r²SCAN relaxation in a fixed cell, 6 runs (32 atoms, 168 k-points, spin-polarised): from 90 min (5 steps) to 3.2 h (8 steps) on 32 vCPUs (AMD EPYC), summing to 12 h.", "r²SCAN relaxation in a fixed cell, 2 runs (32 atoms, 168 k-points, spin-polarised): 24 min (8 steps) and 29 min (7 steps) on 16 vCPUs (AMD EPYC).", "Together these used 427 vCPU-hours."]}}